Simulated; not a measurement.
{"title": "Dissociative adsorption, on bare Rh(111): ZnEt₂ dissociates at its bond to Et", "sort": "dissociative adsorption", "process": "Steps of this sort occur in chemical vapour and atomic layer deposition. These molecules and this surface are one of many combinations that were calculated for comparison, and need not be a working process.", "equation": "ZnEt₂ → ZnEt* + Et*", "notation": "A star marks what is bound to the surface. Et is ethyl.", "surface": "bare Rh(111)", "molecules": ["ZnEt₂, diethylzinc (DEZ)"], "series": [{"series": "on several surfaces: ZnEt₂ dissociates at its bond to Et", "what_changes": "the surface", "here": "bare Rh(111)"}, {"series": "on bare Rh(111): ZnEt₂ loses one Et after another, the first as it arrives from the gas", "what_changes": "the number of ligands already lost", "here": 0}], "method": {"slab": "The slab was cut from the bulk crystal, with 4 atomic layers. The lowest 2 are held at the bulk's places. The cell has r²SCAN+rVV10's own lattice constants. For this record DFT relaxed all but the 32 held atoms of the slab's 64 (Rh₆₄), in a periodic cell of 10.71 by 10.71 Å at 120° (0.99 nm²) that is 25 Å high.", "dft": "Plane-wave PAW DFT in our DFT code, with a cutoff of 510 eV (around which the plane waves fade out), a 3×3 mesh of k-points centred on Γ, Gaussian smearing of 0.2 eV and a dipole correction. Each gas is one molecule in a box, at the same cutoff. Structures were converged on r²SCAN+rVV10's own forces, to 0.03 eV/Å unless a doubt says otherwise, by our optimiser, in which a learned potential only chooses the next point. Each energy is then a single point with a search for lower electronic states, magnetic ones included. That search keeps the metal's magnetic order. The values in rev-vdW-DF2 and RPBE are such single points on r²SCAN+rVV10's structures, and not those methods' own minima or saddles. RPBE has no dispersion term, so can put a state that dispersion binds, as it does a large adsorbed molecule, far too high.", "search": "Paths were searched with the potential PET-MAD (PET-MAD-S 1.6, learned from r²SCAN without spin), with D3(BJ) added. From 4 choices of reacting atoms it relaxed 160 poses with the bonds half made, tried to climb from 32 of them to saddles, and drove the bonds from 52 other starts, and found 10 paths, repeats included. The choices were of these sorts: over one Rh atom; with the molecule's Zn brought to a Rh atom bonded to nine Rh, and its C to a Rh atom bonded to nine Rh. A second learned potential made 123 further searches for saddles and relaxed 200 poses of the adsorbed gas. One of the lowest paths was then tried in DFT. A lower path, or another reaction altogether, may exist. Any barrier between the gas and the path's start wasn't searched for in DFT.", "zero_point_terms": "They are harmonic, from the vibrations of 17 atoms at and around the reacting bonds, with all the others held. Each is for r²SCAN+rVV10's own states, and needn't suit a method whose value is between others."}, "known_errors": ["This sort of step missed our check against measurements. Against 10 barriers from the gas to the dissociation of H₂, CH₄ and NH₃ on elemental metals, derived from experiments, r²SCAN+rVV10 was off by 0.34 eV on average (55% of their mean size), and too low in 9. Of 24 differences over 0.3 eV between those cases, r²SCAN+rVV10 had the right sign in 24, and was off by 0.26 eV (35%) on average. Most of the references are for a rigid face, where ours relaxes. That of H₂ on Ru is on the way in from the gas, where ours is a later saddle. No precursor was checked.", "In 97 random steps of this kind, searched with one potential, a second search with twice the tries found a path more than 0.1 eV lower, or one with no barrier, in 16, where barriers averaged 0.9 eV. Three slower ones hadn't ended, and neither search can find a mechanism that wasn't among its routes.", "On our structures, mostly of non-metals, VASP's single points repeated 133 of r²SCAN+rVV10's barriers to 0.008 eV on average (1% of their mean size), and 159 reaction energies to 0.012 eV (1%). A finer k-mesh moved such values by under 0.01 eV on average (under 1%), and by 0.17 eV at most.", "Energies are electronic ones, extrapolated to no smearing, with no zero-point, thermal or entropy terms and no spin–orbit coupling. They hold for this slab and coverage, and the slab's size wasn't varied for this case."], "doubts": ["Some of these results are doubtful; see the notes after them."], "reacting_bonds": {"site_and_mechanism": "with the molecule's Zn brought to a Rh atom bonded to nine Rh, and its C to a Rh atom bonded to nine Rh", "bonds_to_break": ["Zn65–C67"], "pairs_that_the_search_drew_together": ["Zn65–Rh55", "C67–Rh56"]}, "outcome": "No barrier was found along this path. DFT followed it downhill to the reacted state. It starts 0.63 eV below the reactants apart, with the gas's nearest atom 3.2 Å from one of the surface's.", "values": [{"quantity": "barrier from the path's start to its end", "definition": "No saddle was found, in r²SCAN+rVV10. The other methods didn't test that.", "eV": {"r²SCAN+rVV10": 0.0}}, {"quantity": "reaction energy", "definition": "The energy of the path's end less that of the reactants apart. It's negative where the step releases energy. The product is the minimum in which this path ends, and may not be the lowest.", "eV": {"r²SCAN+rVV10": -2.52, "rev-vdW-DF2": -2.12, "RPBE": -0.7}, "agreement": "The slab's 2 methods with dispersion agree on the sign, and span 0.40 eV, or 16% of r²SCAN+rVV10's value. RPBE, without dispersion, has the same sign as r²SCAN+rVV10.", "zero_point_term_to_add_eV": {"r²SCAN+rVV10": -0.05}}, {"quantity": "reaction energy to the lowest product found", "definition": "The same equation's energy, to the lowest product of a separate search over sites and conformers, which a learned potential proposed and DFT relaxed. No path to that product was calculated. This case's series take this value. Its route or site, before it relaxed: with the molecule's Zn brought to a Rh atom bonded to nine Rh, and its C to a Rh atom bonded to nine Rh. In it Zn65 is bonded to C74, Rh54, Rh59 and Rh55; C67 is bonded to H71, H72, C66 and Rh56.", "eV": {"r²SCAN+rVV10": -2.62, "rev-vdW-DF2": -2.27, "RPBE": -0.93}, "agreement": "The slab's 2 methods with dispersion agree on the sign, and span 0.35 eV, or 13% of r²SCAN+rVV10's value. RPBE, without dispersion, has the same sign as r²SCAN+rVV10."}], "notes": ["In rev-vdW-DF2 the atoms' moments differ much from r²SCAN+rVV10's in the surface before the step and the path's end.", "In RPBE the atoms' moments differ much from r²SCAN+rVV10's in the surface before the step and the path's end."], "states": {"about": "All of these are r²SCAN+rVV10's, unless a key names another method. An atom's number is its place in the cell, and a bonded neighbour is any atom within about 1.3 times the sum of the covalent radii, which at a saddle can be a mere contact. Energies count from the surface before the step, with any arriving gas far away. Atoms' moments are Hirshfeld's. Where a molecule has no bound empty level, its LUMO is a state of its box. A d band's centre is taken from 10 eV below the Fermi level to 5 eV above. The dipole is the whole cell's, and is positive where its positive end is on top.", "in_order": [{"state": "the surface before the step", "is": "a minimum", "bonded_neighbours_Å": {"Rh55": "9 Rh at 2.66 to 2.68", "Rh56": "9 Rh at 2.66 to 2.68"}, "bader_charges_e": {"Rh55": -0.05, "Rh56": -0.05}, "moments_muB": {"cell": 0.5, "Rh55": -0.46, "Rh56": -0.46}, "work_function_eV": 5.22, "d_band_centres_from_the_fermi_level_eV": {"Rh55": -1.95, "Rh56": -1.95}, "cell's_moment_by_method_muB": {"r²SCAN+rVV10": 0.5, "rev-vdW-DF2": 0.0, "RPBE": 0.0}, "dipole_e_Å": 0.01}, {"state": "the arriving gas", "is": "a molecule of ZnC₄H₁₀", "lengths_Å": {"Zn65–C67": 1.93}, "bonded_neighbours_Å": {"Zn65": "C67 1.93, C74 1.93", "C67": "H72 1.10, H71 1.10, C66 1.53, Zn65 1.93"}, "bader_charges_e": {"Zn65": 0.78, "C67": -0.31}, "homo_lumo_gap_eV": {"r²SCAN+rVV10": 5.15}}, {"state": "the path's start", "is": "no minimum, but the point from which DFT's free relaxation began, as the potential's search placed it", "energy_eV": -0.63, "lengths_Å": {"Zn65–C67": 1.94, "Zn65–Rh55": 3.8, "C67–Rh56": 3.89}}, {"state": "the path's end", "is": "a minimum", "energy_eV": -2.52, "lengths_Å": {"Zn65–C67": 3.11, "Zn65–Rh55": 2.55, "C67–Rh56": 2.11}, "bonded_neighbours_Å": {"Rh55": "Zn65 2.55, 9 Rh at 2.64 to 2.74", "Rh56": "C67 2.11, 9 Rh at 2.64 to 2.80, Zn65 2.73", "Zn65": "C74 1.96, Rh51 2.51, Rh55 2.55, Rh56 2.73", "C67": "H71 1.10, H72 1.17, C66 1.52, Rh56 2.11, Rh57 2.35"}, "bader_charges_e": {"Rh55": -0.15, "Rh56": 0.02, "Zn65": 0.6, "C67": -0.19, "sum over the atoms from the gas": 0.14}, "moments_muB": {"cell": 1.18, "Rh55": -0.27, "Rh56": -0.14, "Zn65": -0.01, "C67": 0.0}, "work_function_eV": 4.64, "dipole_e_Å": 0.33, "other_bonds_since_the_reactants": "Rh51–Zn65, Rh56–Zn65, Rh57–C67 and Rh57–H72 formed"}]}, "structures": {"about": "Positions in Å of the reacting groups and the atoms that hold them, with the vacuum along +z. The slab is periodic in its plane, so two bonded atoms may be printed a cell apart. The minima and saddles are r²SCAN+rVV10's.", "the path's start": "Rh51 2.68 1.55 12.51; Rh55 5.36 1.55 12.52; Rh56 4.02 3.87 12.51; Rh57 5.36 6.19 12.51; Zn65 4.64 2.21 16.19; C66 3.28 4.75 16.67; C67 4.64 4.14 16.34; H68 3.34 5.84 16.83; H69 2.55 4.59 15.87; H70 2.85 4.33 17.58; H71 5.36 4.38 17.15; H72 5.06 4.59 15.43; C73 4.87 -0.14 17.85; C74 4.63 0.28 16.39; H75 4.84 -1.23 17.98; H76 5.84 0.20 18.23; H77 4.11 0.27 18.52; H78 5.39 -0.17 15.74; H79 3.67 -0.11 16.04", "the path's end": "Rh51 2.65 1.56 12.50; Rh55 5.39 1.54 12.50; Rh56 4.05 3.90 12.68; Rh57 5.37 6.18 12.55; Zn65 3.99 1.96 14.59; C66 3.33 5.48 15.22; C67 4.53 5.01 14.41; H68 3.65 6.02 16.12; H69 2.68 6.19 14.67; H70 2.70 4.64 15.51; H71 5.17 4.34 15.00; H72 5.25 5.93 14.35; C73 4.99 2.71 17.27; C74 4.07 1.75 16.53; H75 5.03 2.48 18.34; H76 6.01 2.68 16.90; H77 4.65 3.75 17.19; H78 4.40 0.71 16.68; H79 3.04 1.81 16.90"}, "notes_on_the_results": {"doubts": ["In r²SCAN+rVV10 this slab is slightly lower with weak magnetic moments, which are probably an artefact of the functional."]}, "run_times": ["search for the step's paths with the learned potential PET-MAD and D3(BJ) (79 atoms): 3,341 s on 16 vCPUs (AMD EPYC).", "first guesses at the step's saddles with the learned potential PET-MAD and D3(BJ) (79 atoms): 253 s on 16 vCPUs (AMD EPYC).", "searches for saddles and their ends with a learned potential, and not DFT, 2 runs (79 atoms): 38 to 224 s each on one shared H100.", "relaxations with a learned potential, and not DFT, 2 runs (79 atoms): 39 to 46 s each on one shared H100.", "checks of the proposed structures with the learned potential PET-MAD and D3(BJ), 2 runs (79 atoms): 13 to 52 s each on 8 vCPUs (AMD EPYC).", "r²SCAN+rVV10 relaxation in our DFT code, with the learned potential PET-MAD choosing the steps, 6 runs (64 to 79 atoms): 170 to 1,251 s each on 16 vCPUs (AMD EPYC, Intel Xeon).", "r²SCAN+rVV10 single point in our DFT code, with a search for lower electronic states, 8 runs (64 to 79 atoms): 407 to 2,194 s each on 16 vCPUs (AMD EPYC, AMD EPYC 9755, Intel Xeon).", "r²SCAN+rVV10 relaxation of a molecule in our DFT code, with the learned potential PET-MAD choosing the steps (15 atoms): 26 s on 8 vCPUs (AMD EPYC).", "r²SCAN+rVV10 single point of a molecule in our DFT code, with a search for lower electronic states (15 atoms): 30 s on 8 vCPUs (AMD EPYC).", "r²SCAN+rVV10 search for saddles and their ends in our DFT code, with the learned potential PET-MAD choosing the steps (79 atoms): 1,476 s on 16 vCPUs (AMD EPYC).", "search for the lowest product with the learned potential PET-MAD and D3(BJ) (79 atoms): 303 s on 16 vCPUs (AMD EPYC).", "rev-vdW-DF2 single point in our DFT code, with a search for lower electronic states, 3 runs (64 to 79 atoms): 201 to 431 s each on 16 vCPUs (AMD EPYC, AMD EPYC 9755).", "RPBE single point in our DFT code, with a search for lower electronic states, 3 runs (64 to 79 atoms): 229 to 443 s each on 16 vCPUs (AMD EPYC, Intel Xeon, Intel Xeon 6975P-C).", "rev-vdW-DF2 single point of a molecule in our DFT code, with a search for lower electronic states (15 atoms): 25 s on 8 vCPUs (Intel Xeon).", "RPBE single point of a molecule in our DFT code, with a search for lower electronic states (15 atoms): 13 s on 8 vCPUs (Intel Xeon).", "r²SCAN+rVV10 force constants by finite differences in our DFT code, 2 runs (64 to 79 atoms): 1,072 to 8,537 s each on 16 vCPUs (AMD EPYC, Intel Xeon).", "r²SCAN+rVV10 force constants by finite differences in our DFT code (15 atoms): 472 s on 8 vCPUs (Intel Xeon)."]}